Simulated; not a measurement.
{"formula": "KAgY2F8", "space_group": "Pmmm", "property": "band gap", "method": {"name": "HSE06, without phonons or spin–orbit coupling, but for the values that name the coupling", "program": "dft"}, "notes": ["The change that spin–orbit coupling makes to the gap is from HSE06 made self-consistent with it."], "structure": {"cell": {"a": 3.829, "b": 6.008, "c": 7.643}, "sites": [["K", "1a", 0, 0, 0], ["Ag", "1c", 0, 0, 0.5], ["Y", "2t", 0.5, 0.5, 0.2516], ["F", "2o", 0.5, 0.2935, 0], ["F", "2p", 0.5, 0.2873, 0.5], ["F", "4u", 0, 0.2906, 0.2554]], "relaxed_in": "r²SCAN", "starting_structure": "a calculated one from the Alexandria database"}, "values": {"band_gap_eV": 5.51, "gap_type": "direct", "valence_top_at": "Γ", "conduction_bottom_at": "Γ", "least_direct_gap_eV": 5.51, "band_gap_with_spin_orbit_eV": 5.37, "least_direct_gap_with_spin_orbit_eV": 5.37}, "ground_state": {"method": "r²SCAN", "program": "dft", "energy_above_hull_meV_per_atom": 44, "band_gap_eV": 3.92, "magnetic_order": "none"}, "notes_on_the_results": {"on_the_method": {"known_error": "In our tests on ten ionic halides to which it gave 4 to 6 eV, HSE06 was 1.1 to 2.6 eV narrower than the measured band gap."}}, "run_times": {"this_property": ["HSE06 single point with band energies (12 atoms, 45 k-points, bands at 8 k-points): 17 s on 16 vCPUs (Intel Xeon).", "r²SCAN+SOC single point with band energies (12 atoms, 36 k-points, with a search for the band edges over many further k-points): 10 s on 16 vCPUs (Intel Xeon).", "HSE06+SOC single point (12 atoms, 45 k-points): 68 s on 16 vCPUs (Intel Xeon).", "Together these used 25 vCPU-minutes."]}}